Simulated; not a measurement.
{"formula": "RhSbTe4", "space_group": "P2/m", "property": "one free layer's structure and bands, and the energy to peel it off the crystal", "method": {"name": "r²SCAN+rVV10, with HSE06 for the gap that is marked so", "program": "dft", "known_error": "In our tests its exfoliation energies lay within the wide scatter of measurements for three crystals and 35% under the one measurement for a fourth, the gaps of 11 monolayers were on average a fifth narrower than tunnelling spectra give on a substrate (which itself narrows them), and the ionisation energies of three dichalcogenides were within 0.15 eV of the usual values on a substrate, so that with the narrow gaps their affinities came out 0.4 to 0.6 eV too large, while wide-gap BN's ionisation energy was 1.5 eV too small. Those tests were all without HSE06."}, "notes": ["Energies are for each Å² that the layer has in the crystal.", "X lies along the layer's a, and Y along its b.", "Here k is in the reciprocal vectors of the layer's cell.", "The layer's other figures leave out spin–orbit coupling.", "The shortest contact between the crystal's layers is Te–Te.", "The layer was relaxed with about 14 Å of vacuum between its images, keeping its symmetry, and wasn't tested for distortions or unstable vibrations. Its cell is converged to about 0.3% by its stress, with any steps made between relaxations in fixed cells.", "The space group and the ground state are the bulk crystal's, as are the sizes of the errors in the later notes, though their warnings about the method hold for the layer too."], "caution": "Some of these results are doubtful; see the notes after them.", "structure": {"free_layer": {"layer_group_in_its_standard_setting": "p2/m11", "cell": {"a": 3.986, "b": 6.958, "gamma": 90.0}, "columns": ["element", "x", "y", "height_Å"], "atoms": [["Rh", 0.0, 0.0, 0.0], ["Sb", 0.5, 0.5, 0.0], ["Te", 0.0, 0.3023, -1.645], ["Te", 0.5, 0.8544, -1.469], ["Te", 0.5, 0.1456, 1.469], ["Te", 0.0, 0.6977, 1.645]], "relaxed_in": "r²SCAN+rVV10"}, "bulk_crystal": {"cell": {"a": 5.509, "b": 4.078, "c": 7.287, "beta": 91.95}, "sites": [["Rh", "1a", 0, 0, 0], ["Sb", "1f", 0, 0.5, 0.5], ["Te", "2m", 0.2879, 0, 0.3031], ["Te", "2n", 0.2596, 0.5, 0.8666]], "relaxed_in": "r²SCAN+rVV10", "starting_structure": "a calculated one from the Alexandria database"}}, "values": {"exfoliation_energy_meV_per_Å2": 27.2, "exfoliation_energy_meV_per_atom": 135, "exfoliation_energy_without_relaxing_the_layer_meV_per_Å2": 33.7, "layer_band_gap_eV": 0.06, "layer_gap_is_direct": false, "layer_least_direct_gap_eV": 0.24, "layer_valence_top_at": "a point 0.3 of the way from Γ to Y", "layer_conduction_bottom_at": "a point near k = (0.5, 0.37)", "layer_band_gap_hse06_eV": 0.19, "layer_band_gap_with_spin_orbit_eV": 0.0, "layer_ionisation_energy_eV": 5.06, "layer_electron_affinity_eV": 5.0, "layer_magnetic_order": "none", "layer_thickness_between_outermost_nuclei_Å": 3.29, "layer_strain_when_freed_percent": {"least": -4.5, "greatest": -2.3}, "layer_spacing_in_the_crystal_Å": 5.51, "shortest_contact_between_layers_Å": 3.23}, "ground_state": {"method": "r²SCAN+rVV10", "program": "dft", "energy_above_hull_meV_per_atom": 48, "magnetic_order": "none"}, "notes_on_the_results": {"notes": ["Where the edges lie is less sure than the gap, since other valleys may come close.", "In HSE06, by the DFT code, at the same positions and without spin–orbit coupling, the layer's gap is 0.19 eV, indirect by 0.20 eV. The crystal's gap in HSE06 is zero.", "In the DFT code's r²SCAN+rVV10, the layer's gap is none, or under 0.05 eV, with spin–orbit coupling and 0.05 eV without. The coupling may have inverted the bands, which wasn't tested."]}, "run_times": {"this_property": ["r²SCAN+rVV10 single point, 11 runs (6 atoms): from 13 s to 31 s (both of those: 1,344 k-points) on 16 vCPUs (AMD EPYC), summing to 3.8 min.", "r²SCAN+rVV10 single point, 3 runs (6 atoms, cell with vacuum): from 14 s (56 k-points) to 34 s (112 k-points) on 4 vCPUs (AMD EPYC), summing to 73 s.", "r²SCAN+rVV10 relaxation in a fixed cell, 6 runs (6 atoms, 112 k-points, cell with vacuum): from 11 s (4 steps) to 20 s (5 steps) on 16 vCPUs (AMD EPYC), summing to 88 s.", "r²SCAN+rVV10 single point with band energies, 4 runs (6 atoms, cell with vacuum): from 11 s (96 k-points, bands at 150 k-points) to 16 s (112 k-points, bands at 150 k-points) on 16 vCPUs (AMD EPYC), summing to 53 s.", "HSE06 single point with band energies, 8 runs (6 atoms, 30 k-points): from 21 s (bands at 5 k-points) to 31 s (bands at 10 k-points) on 32 vCPUs (AMD EPYC), summing to 3.4 min.", "HSE06 single point with band energies (6 atoms, 96 k-points, bands at 8 k-points): 20 s on 16 vCPUs (AMD EPYC).", "HSE06 single point (6 atoms, 30 k-points): 16 s on 32 vCPUs (AMD EPYC).", "HSE06 single point (6 atoms, 96 k-points): 16 s on 16 vCPUs (AMD EPYC).", "r²SCAN+rVV10+SOC single point with band energies (6 atoms, 56 k-points, bands at 15 k-points, cell with vacuum): 15 s on 16 vCPUs (AMD EPYC).", "Together these used 3.9 vCPU-hours."]}}